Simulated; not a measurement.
{"formula": "Sr3Ir4In4", "space_group": "I-43m", "property": "electric field gradients and quadrupole couplings", "method": {"name": "r²SCAN", "program": "dft", "known_error": "These runs use's own PAW data, which differ from the ground state's."}, "notes": ["The gradients are for atoms at rest. Vzz is the tensor's principal value of largest size. A coupling is the size of eQVzz/h, for the isotope's tabulated quadrupole moment Q (Stone, IAEA, INDC(NDS)-0833, 2021).", "Spin–orbit coupling is left out, which can move the gradients at and beside Ir and In. In our tests it moved some heavy elements' by next to nothing, and Bi's in Bi₂Se₃ by over half."], "caution": "Some of these results are doubtful; see the notes after them.", "values": {"sites": {"Sr": {"Vzz_1e21_V_per_m2": -10.6, "asymmetry": 0.0, "isotope": "87Sr", "quadrupole_coupling_size_MHz": 78.2, "highest_NQR_line_MHz": 13.0}, "Ir": {"Vzz_1e21_V_per_m2": -14.3, "asymmetry": 0.0, "Vzz_axis": "along ⟨111⟩ (towards a neighbouring In)", "isotope": "191Ir", "quadrupole_coupling_size_MHz": 283, "highest_NQR_line_MHz": 141}, "In": {"Vzz_1e21_V_per_m2": -21.1, "asymmetry": 0.0, "isotope": "115In", "quadrupole_coupling_size_MHz": 393, "highest_NQR_line_MHz": 65.5}}}, "structure": {"cell": {"a": 8.155}, "sites": [["Sr", "6b", 0, 0.5, 0.5], ["Ir", "8c", 0.1173, 0.1173, 0.1173], ["In", "8c", 0.3003, 0.3003, 0.3003]], "relaxed_in": "r²SCAN", "starting_structure": "a calculated one from the Alexandria database"}, "ground_state": {"method": "r²SCAN", "program": "dft", "energy_above_hull_meV_per_atom": 38, "magnetic_order": "none"}, "notes_on_the_results": {"notes": ["Among the atoms of Ir, Vzz lies along 4 different directions.", "By Löwdin's projections in the DFT code, Ir's d orbitals hold 8.12 electrons, and dxy + dx²−y² − (dxz + dyz)/2 − dz² is +0.17, with z along the axis of Vzz. These counts move charge from anions to cations, so they compare only between sites with like neighbours, and to about 0.03 electron. A positive imbalance makes Vzz more positive, but uneven p orbitals, which aren't counted, often outweigh it.", "The gradient at Ir is less sure than the known error says.", "At Sr and In, a coarser mesh of k-points may change the gradient by up to a quarter, or by 0.04 × 10²¹ V/m² where it is small."]}, "run_times": {"this_property": ["r²SCAN single point with electric field gradients (11 atoms, 9×9×9 k-mesh): 23 s on 4 vCPUs (Intel Xeon).", "r²SCAN single point with electric field gradients on a coarser k-mesh as a check (11 atoms, 7×7×7 k-mesh): 14 s on 4 vCPUs (Intel Xeon).", "r²SCAN single point (11 atoms, 7×7×7 k-mesh): 24 s on 4 vCPUs (AMD EPYC).", "Together these used 4.1 vCPU-minutes."]}}